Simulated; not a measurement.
{"formula": "C14H40Si6", "space_group": "P-1", "property": "effective masses", "method": {"name": "r²SCAN+rVV10 without spin–orbit coupling or phonons, as the bare bands' conductivity masses, averaged over each edge's carriers at 300 K", "program": "The DFT code and BoltzTraP2 26.3.1"}, "notes": ["A carrier's mass is the harmonic mean over directions.", "The distance to the next band is the least at one k-point, among the states within 0.1 eV of the edge.", "Values are capped at 50 mₑ. A heavier mass is only rough, and the interpolation's noise can make it far too light.", "The remaining notes are on the crystal's structure and ground state.", "In a crystal of molecules, the gap in r²SCAN+rVV10 was typically 35 to 45% narrower than by G₀W₀ in our tests."], "caution": "Some of these results are doubtful; see the notes after them.", "structure": {"cell": {"a": 8.38, "b": 8.236, "c": 9.02, "alpha": 103.08, "beta": 92.23, "gamma": 114.08}, "sites": [["Si", "2i", 0.078, 0.109, 0.4148], ["Si", "2i", 0.1029, 0.3147, 0.7642], ["Si", "2i", 0.3372, 0.1045, 0.6728], ["C", "2i", 0.0335, 0.3036, 0.3818], ["C", "2i", 0.0985, 0.291, 0.9665], ["C", "2i", 0.1257, 0.1213, 0.6267], ["C", "2i", 0.2586, 0.1046, 0.2995], ["C", "2i", 0.2825, 0.5486, 0.7759], ["C", "2i", 0.3678, 0.0612, 0.8651], ["C", "2i", 0.4611, 0.6849, 0.3344], ["H", "2i", 0.0023, 0.1559, 0.9729], ["H", "2i", 0.0078, 0.7205, 0.7405], ["H", "2i", 0.0647, 0.3957, 0.0375], ["H", "2i", 0.0675, 0.6747, 0.5551], ["H", "2i", 0.0681, 0.6827, 0.285], ["H", "2i", 0.1549, 0.4315, 0.4152], ["H", "2i", 0.2274, 0.3121, 0.0192], ["H", "2i", 0.2174, 0.0916, 0.1793], ["H", "2i", 0.2558, 0.6539, 0.8543], ["H", "2i", 0.2471, 0.9607, 0.8917], ["H", "2i", 0.2956, -0.0071, 0.3033], ["H", "2i", 0.294, 0.5819, 0.6652], ["H", "2i", 0.3365, 0.9446, 0.5549], ["H", "2i", 0.3537, 0.7231, 0.3648], ["H", "2i", 0.3771, 0.2347, 0.34], ["H", "2i", 0.4109, 0.5611, 0.8214], ["H", "2i", 0.4149, 0.1878, 0.9583], ["H", "2i", 0.4675, 0.0076, 0.8662], ["H", "2i", 0.4141, 0.5831, 0.2225], ["H", "2i", 0.4843, 0.6173, 0.4185]], "relaxed_in": "r²SCAN+rVV10", "starting_structure": "a measured one from the Crystallography Open Database"}, "values": {"electron_mass_mₑ": 0.7, "electron_masses_by_direction_mₑ": {"at 15° from [1−1−1]": 0.52, "at 13° from [11−1]": 0.77, "at 6° from [111]": 0.96}, "electron_density_of_states_mass_mₑ": 0.71, "effective_density_of_conduction_states_at_300_K_per_cm3": 1.5e+19, "conduction_bottom_at": "Γ", "distance_to_the_next_conduction_band_eV": 0.82, "hole_mass_mₑ": 4.5, "hole_masses_by_direction_mₑ": {"at 5° from [11−1]": 2.4, "at 7° from [111]": 4.5, "at 12° from [1−10]": "over 50"}, "hole_density_of_states_mass_mₑ": 6.0, "effective_density_of_valence_states_at_300_K_per_cm3": 3.7e+20, "valence_top_at": "Γ", "distance_to_the_next_valence_band_eV": 0.11}, "ground_state": {"method": "r²SCAN+rVV10", "program": "dft", "energy_above_hull_meV_per_atom": 52, "magnetic_order": "none"}, "notes_on_the_results": {"notes": ["Holes, whose edge lies at Γ: 2.37 mₑ at 5° from [11−1], 4.47 at 7° from [111] and 60 at 12° from [1−10], with a harmonic mean of 4.53. Their density-of-states mass, with all bands and valleys, is 6.01 mₑ. At the edge's own wavevector, the next band lies 0.19 eV lower. Among the states within 0.1 eV of the edge, that vertical distance falls to about 0.11 eV.", "The remaining notes are on the crystal's structure and ground state.", "Its volume ends 7% smaller than in the measured structure from which it began. The calculation leaves out thermal and zero-point expansion."], "on_the_method": {"known_error": "We have no test on crystals of molecules or on bands as narrow as its holes', whose masses depend strongly on the functional, and whose real carriers often hop as small polarons."}}, "run_times": {"this_property": ["r²SCAN+rVV10 single point with band energies, 5 runs (60 atoms, 18 k-points): from 12 s (bands at 61 k-points) to 42 s (bands at 320 k-points) on 16 vCPUs (AMD EPYC), summing to 2.5 min.", "BoltzTraP2, band interpolation and Boltzmann transport (60 atoms, 5 bands, 563 irreducible k-points): 6 s on 4 vCPUs (AMD EPYC).", "Together these used 40 vCPU-minutes."]}}